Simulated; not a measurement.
{"material": "P4/mmm BaNb₄O₆(001) on Fm-3m Co₂FeAl(100)", "family": "joints between two conductors", "design": {"substrate": "Co2FeAl", "film": "BaNb4O6", "fit": 1}, "method": "One abrupt interface between two stoichiometric slabs in vacuum, at 0 K, with the film strained to the substrate. Indices are on the axes of each space group's standard setting. Each crystal was relaxed beforehand in r²SCAN+rVV10 in VASP. The learned potential PET-MAD ranked its faces and endings, and with D3 chose the arrangement, and but for magnetic metals and some other magnets set the film's thinning and inner displacements and each slab's far face, which DFT holds as they are. r²SCAN+rVV10 in our DFT code (PAW, 480 eV, dipole correction) relaxed up to 6 Å on each side of the interface, and the same atoms of each slab alone, for up to three pairs of endings. The values are those of the pair with the highest work of separation less the cost of its two cuts, which is the potential's less what the bare slabs gain in DFT.", "check_against_measurements": {"summary": "The works were compared with published values for 30 pairs. The 6 pairs of solid elements, whose values rest on estimated surface energies, were 0.27 J/m² off (root mean square), but the 24 of a metal on a carbide, nitride or boride, mostly measured as liquid drops and then raised by 28% (the median by which the solid metals' calculated surface energies exceed their liquids' measured surface tensions), were 1.3 J/m² too high on average, and their differences hardly beat predicting none (1.15 against 1.26 J/m²). The work functions of 41 faces, nearly all of elements, were 0.31 eV off, and 0.11 eV too low on average. Works between other compounds, and the distance, are unchecked. About a fifth of the library was added after this comparison: most of its magnets, ordered alloys and semimetals, every crystal of over 24 atoms, and those with Pr, Nd or a noble gas.", "properties": {"work of separation": {"bar": "missed, with an error in a change of 1.18 J/m², against a bar of 0.45 and 1.44 for predicting no change", "least_change_taken_as_resolved": "1.45 J/m²"}, "contact potential": {"bar": "missed, with an error in a change of 0.41 eV, against a bar of 0.30 and 0.82 for predicting no change", "least_change_taken_as_resolved": "0.45 eV"}}}, "warnings": ["Nothing tests how far the two crystals would react in time, or whether this interface could be grown. Other faces, endings or oxygen contents can give very different values."], "substrate": {"formula": "Co2FeAl", "space_group": "Fm-3m", "lattice_lengths_A": [5.644, 5.644, 5.644], "face": "(100)", "cells_in_the_ending": 1, "outer_planes_before_relaxing": "Co₂, FeAl at 1.4 Å, Co₂ at 2.8 Å", "on_the_relaxed_bare_face": "each element's outermost atom lies at a depth of 0.0 Å for Co, 1.5 Å for Al and 1.5 Å for Fe", "bare_work_function_eV": 4.2}, "film": {"formula": "BaNb4O6", "space_group": "P4/mmm", "lattice_lengths_A": [4.181, 4.181, 8.195], "face": "(001)", "cells_in_the_ending": 1, "outer_planes_before_relaxing": "NbO₂, Nb₂O at 2.1 Å", "on_the_relaxed_bare_face": "each element's outermost atom lies at a depth of 0.0 Å for O, 0.1 Å for Nb and 6.4 Å for Ba", "note": "The lattice lengths are the unstrained crystal's, and the bare levels the strained film's.", "bare_work_function_eV": 2.57}, "fit": "1 cell of BaNb₄O₆(001) on 1 of Co₂FeAl(100), with [010] along [011], in 15.9 Å² and 42 atoms; the film is strained by −4.5% and −4.5% in the plane and +3.3% along its normal", "values": {"work_of_separation_J_per_m2": 3.38, "shortest_distance_across_A": 2.04, "contact_potential_eV": -1.63}, "standard_errors": {}, "definitions": {"work_of_separation_J_per_m2": "The energy to part the interface into two relaxed slabs, with the film still strained.", "shortest_distance_across_A": "The shortest distance between an atom of the substrate and one of the film.", "contact_potential_eV": "The film's work function less the substrate's, on the bare faces that join."}, "search": ["the learned potential PET-MAD, with D3's dispersion, relaxed 32 placings of 4 pairs of endings, and has a work of separation of 2.60 J/m² for this one", "Co₂FeAl ends, before relaxing and in one cell of its face, in Co₂, FeAl at 1.4 Å, Co₂ at 2.8 Å", "BaNb₄O₆ ends, before relaxing and in one cell of its face, in NbO₂, Nb₂O at 2.1 Å", "the potential has no spin, and was given Ni in place of Co and Cr in place of Fe", "in the search, ferromagnetic Co₂FeAl kept its bulk's structure throughout"], "other_endings": ["in the same DFT with Co₂FeAl ending in FeAl, Co₂ at 1.4 Å, FeAl at 2.8 Å, which ranks 1.10 J/m² behind: contact potential −1.46 eV and work of separation 2.28 J/m², with a bare work function of 4.04 eV for Co₂FeAl and O–Al nearest across (its joined cell's furthest atom, of Nb, moved 0.15 Å)"], "bonding": "shortest distance across 2.04 Å (O–Co, the film's atom first); contacts within 1.17 times their covalent radii and 0.7 Å of both atoms' shortest: O–Co 12.6 per nm² at 2.04 Å, Nb–Co 25.1 per nm² at 2.57 Å, Nb–Fe 6.3 per nm² at 3.01 Å", "structure": {"cell_A": [[3.991, 0.0, 0.0], [0.0, 3.991, 0.0], [0.0, 0.0, 43.2]], "symbols": "Fe Al Co Co Fe Al Co Co Fe Al Co Co Fe Al Co Co Fe Al Co Co Ba O O O Nb Nb Nb O Nb O O Ba O O O Nb Nb Nb O Nb O O", "substrate_atoms": 20, "positions_from_the_learned_potential_A": [[2.0, 2.0, 6.88], [0.0, 0.0, 6.88], [0.0, 2.0, 8.29], [2.0, 0.0, 8.29], [0.0, 0.0, 9.7], [2.0, 2.0, 9.7], [2.0, 0.0, 11.11], [0.0, 2.0, 11.11], [2.0, 2.0, 12.52], [0.0, 0.0, 12.52], [0.0, 2.0, 13.93], [2.0, 0.0, 13.93], [0.0, 0.0, 15.34], [2.0, 2.0, 15.34], [2.0, 0.0, 16.75], [0.0, 2.0, 16.75], [2.0, 2.0, 18.16], [0.0, 0.0, 18.16], [0.0, 2.0, 19.58], [2.0, 0.0, 19.58], [0.0, 0.0, 36.28], [1.99, 2.0, 36.32], [1.99, 0.0, 34.28], [0.0, 2.0, 34.28], [2.0, 2.0, 34.22], [2.0, 3.99, 32.11], [0.0, 2.0, 32.11], [3.99, 0.0, 32.15], [2.0, 2.0, 30.03], [2.0, 0.0, 29.97], [0.0, 2.0, 29.96], [0.0, 0.0, 27.88], [2.0, 2.0, 27.88], [1.99, 0.0, 25.8], [0.0, 2.0, 25.81], [2.0, 2.0, 25.73], [2.0, 0.0, 23.67], [0.0, 2.0, 23.67], [3.99, 0.0, 23.59], [1.99, 2.0, 21.41], [1.99, 0.0, 21.53], [3.99, 2.0, 21.53]], "relaxed_positions_A": [[2.0, 2.0, 6.88], [0.0, 0.0, 6.88], [0.0, 2.0, 8.29], [2.0, 0.0, 8.29], [0.0, 0.0, 9.7], [2.0, 2.0, 9.7], [2.0, 0.0, 11.11], [0.0, 2.0, 11.11], [2.0, 2.0, 12.52], [0.0, 0.0, 12.52], [0.0, 2.0, 13.93], [2.0, 0.0, 13.93], [0.0, 0.0, 15.35], [2.0, 2.0, 15.34], [2.0, 0.0, 16.76], [-0.0, 2.0, 16.76], [2.0, 2.0, 18.16], [0.0, 0.0, 18.2], [-0.0, 2.0, 19.55], [2.0, 0.0, 19.55], [0.0, 0.0, 36.31], [1.99, 2.0, 36.35], [1.99, 0.0, 34.31], [0.0, 2.0, 34.31], [2.0, 2.0, 34.25], [2.0, 3.99, 32.14], [0.0, 2.0, 32.14], [3.99, -0.0, 32.17], [2.0, 2.0, 30.06], [2.0, 0.0, 29.99], [-0.0, 2.0, 29.99], [0.0, 0.0, 27.91], [2.0, 2.0, 27.91], [2.0, 0.0, 25.83], [0.0, 2.0, 25.83], [2.0, 2.0, 25.74], [2.0, 0.0, 23.67], [0.0, 2.0, 23.67], [3.99, 0.0, 23.59], [2.0, 2.0, 21.17], [2.0, 0.0, 21.6], [3.99, 2.0, 21.6]], "largest_force_eV_per_A": 0.017}, "run_times": ["structure search with the learned potential PET-MAD and D3 (42 atoms): 88 s on 16 vCPUs (AMD EPYC).", "r²SCAN+rVV10 relaxation of a slab in our DFT code, 5 runs (22 to 42 atoms): 84 to 4,250 s each on 16 vCPUs (AMD EPYC, Intel Xeon).", "r²SCAN+rVV10 single point of a slab in our DFT code, 3 runs (22 to 42 atoms): 61 to 3,014 s each on 16 vCPUs (Intel Xeon).", "r²SCAN+rVV10 relaxation of a slab in our DFT code, 2 runs (20 atoms): 47 to 61 s each on 16 vCPUs (AMD EPYC).", "r²SCAN+rVV10 single point of a slab in our DFT code, 2 runs (20 atoms): 33 to 42 s each on 16 vCPUs (AMD EPYC)."]}